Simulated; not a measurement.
{"formula": "HgZn2S3", "space_group": "Fdd2", "property": "Seebeck coefficient against doping and temperature", "of": {"carriers": "electrons"}, "method": {"name": "Boltzmann equation at a constant relaxation time, on r²SCAN's bands with spin–orbit coupling", "program": "The DFT code and BoltzTraP2 26.3.1", "known_error": "In our only tests with gaps over 1 eV in r²SCAN, on three oxides and TiCoSb, whose gaps reach 2.2 eV, it fell short of all 14 measured coefficients, typically by a third. Our checks add no k-points between the lines that a note describes, so a value can occasionally be off by several times what they show, above all where many bands cross near an edge, as in a supercell."}, "notes": ["Each mass is that of one parabolic band with as many electrons and the same conductivity or Seebeck coefficient.", "The values without an axis are for grains of all orientations side by side.", "While one sign of carrier conducts, the coefficient depends on how the relaxation time changes with energy, and not on its length. The second set of values has scattering in proportion to the density of states, which in doped crystals missed measurements by more, nearly always falling short, and sometimes had the wrong sign.", "The highest power factor is sought among the dopings of 10¹⁷ to 10²¹ per cm³ that give the coefficient the carriers' own sign, and leave the Fermi level within 0.5 eV of the gap.", "Doping only moves the Fermi level in the static crystal's bands, which is crude at 10²¹ per cm³. Phonon drag and polarons are left out, and whether the crystal can be so doped or so heated isn't calculated.", "The remaining notes are on the crystal's structure and ground state.", "The gap in r²SCAN is typically 20 to 30% too narrow, by our tests."], "caution": "Some of these results are doubtful; see the notes after them.", "structure": {"cell": {"a": 7.88, "b": 23.652, "c": 11.056}, "sites": [["Hg", "16b", 0.0033, 0.1707, 0], ["Zn", "8a", 0, 0, 0.4993], ["Zn", "8a", 0, 0, 0.9994], ["Zn", "16b", 0.0003, 0.165, 0.4996], ["S", "16b", 0.0012, 0.2584, 0.1338], ["S", "16b", 0.0161, 0.4207, 0.6224], ["S", "16b", 0.0174, 0.0824, 0.617]], "relaxed_in": "r²SCAN", "starting_structure": "a calculated one from the Alexandria database"}, "values": {"net_doping_per_cm3": [1e+18, 1e+19, 1e+20, 1e+21], "seebeck_coefficient_microvolt_per_K": {"300 K": [-258, -98, -27, null], "600 K": [-350, -168, -54, null], "900 K": [-407, -218, -80, null]}, "seebeck_coefficient_with_scattering_by_density_of_states_microvolt_per_K": {"300 K": [-210, -60, -6, null], "600 K": [-294, -115, -15, null], "900 K": [-345, -158, -27, null]}, "seebeck_coefficient_by_axis_microvolt_per_K": {"a": {"300 K": [-258, -98, -27, null], "600 K": [-350, -168, -55, null], "900 K": [-408, -219, -82, null]}, "b": {"300 K": [-258, -97, -26, null], "600 K": [-350, -168, -53, null], "900 K": [-407, -218, -78, null]}, "c": {"300 K": [-258, -97, -27, null], "600 K": [-350, -168, -54, null], "900 K": [-407, -218, -80, null]}}, "conductivity_over_relaxation_time_1e18_per_ohm_m_s": {"300 K": [0.17, 1.6, 11, null], "600 K": [0.15, 1.5, 11, null], "900 K": [0.14, 1.3, 10, null]}, "conductivity_over_relaxation_time_by_axis_1e18_per_ohm_m_s": {"a": {"300 K": [0.18, 1.6, 12, null], "600 K": [0.16, 1.5, 11, null], "900 K": [0.15, 1.4, 11, null]}, "b": {"300 K": [0.17, 1.5, 11, null], "600 K": [0.15, 1.4, 10, null], "900 K": [0.14, 1.3, 10, null]}, "c": {"300 K": [0.16, 1.5, 11, null], "600 K": [0.15, 1.4, 10, null], "900 K": [0.14, 1.3, 10, null]}}, "undoped_seebeck_coefficient_microvolt_per_K": {"900 K": -516}, "undoped_seebeck_coefficient_with_scattering_by_density_of_states_microvolt_per_K": {"900 K": -788}, "undoped_seebeck_coefficient_by_axis_microvolt_per_K": {"a": {"900 K": -476}, "b": {"900 K": -582}, "c": {"900 K": -494}}, "undoped_conductivity_over_relaxation_time_1e18_per_ohm_m_s": {"900 K": 0.00088}, "undoped_conductivity_over_relaxation_time_by_axis_1e18_per_ohm_m_s": {"a": {"900 K": 0.00094}, "b": {"900 K": 0.00083}, "c": {"900 K": 0.00086}}, "undoped_carriers_of_each_sign_per_cm3": {"900 K": 5200000000000000.0}, "fermi_level_above_the_conduction_band_bottom_eV": {"300 K": [-0.01, 0.1, 0.39, null], "600 K": [-0.08, 0.07, 0.38, null], "900 K": [-0.17, 0.03, 0.36, null]}, "conductivity_mass_in_electron_masses": {"300 K": [0.17, 0.18, 0.26, null], "600 K": [0.18, 0.19, 0.26, null], "900 K": [0.2, 0.21, 0.27, null]}, "seebeck_mass_in_electron_masses": {"300 K": [0.16, 0.16, 0.19, null], "600 K": [0.16, 0.17, 0.2, null], "900 K": [0.17, 0.17, 0.2, null]}, "highest_power_factor_over_relaxation_time_1e10_W_per_m_K2_s": {"300 K": 1.6, "600 K": 4.2, "900 K": 7.5}, "doping_at_that_power_factor_per_cm3": {"300 K": 5e+18, "600 K": 2e+19, "900 K": 3e+19}, "seebeck_coefficient_at_that_power_factor_microvolt_per_K": {"300 K": -136, "600 K": -135, "900 K": -136}, "gap_of_these_bands_eV": 1.45}, "ground_state": {"method": "r²SCAN", "program": "dft", "energy_above_hull_meV_per_atom": 21, "magnetic_order": "none"}, "notes_on_the_results": {"notes": ["The bands have a gap of 1.45 eV, against a gap of 1.46 eV without spin–orbit coupling.", "Within 0.3 eV of their bottom, the conduction bands have minima at Γ (one valley).", "The sums count the calculated bands' states within 1.2 eV of the band edges, with BoltzTraP2's limit on the Fermi function's argument (fd._FD_XMAX) set to 60. For the second set, our script finds the mean squared velocity at each energy in bins of 0.005 meV, on up to eight randomly shifted k-meshes.", "BoltzTraP2 interpolated the bands from 909 k-points that symmetry leaves distinct, and misses further points near the edges by about 1 meV. The crystal's lattice planes lie up to 11.8 Å apart, so each k-point near a band edge was put on a line of 16 across the zone, at right angles to those planes. As a check, the sums were repeated with lines of half as many, and with a Fourier series that is smoother from one line to the next, each time with other random shifts. That changes the given tables of Seebeck coefficients and conductivities by 5% or less, with a coefficient's size taken as at least 86 μV/K and at most 500.", "The undoped values hang on the gap, and the coefficient above all on the assumption that electrons and holes have the same relaxation time. At 900 K they hold only for a perfect crystal, since a real one's defects can outnumber so few carriers. At 300 and 600 K so few carriers cross the gap that they aren't given.", "A null Seebeck coefficient at one doping is where the Fermi level would lie over 0.5 eV beyond the gap, which wasn't calculated."]}, "run_times": {"this_property": ["r²SCAN+SOC single point with band energies, 4 runs (24 atoms, 25 k-points): from 47 s (bands at 14 k-points) to 2.8 min (bands at 130 k-points) on 16 vCPUs (AMD EPYC), summing to 7.1 min.", "r²SCAN+SOC single point with band energies, 5 runs (24 atoms, 25 k-points, bands at 135 k-points): 4.1 to 6.7 min each on 16 vCPUs (Intel Xeon), summing to 26 min.", "BoltzTraP2, band interpolation and Boltzmann transport, 3 runs (24 atoms, 26 bands): from 20 s to 32 s (both of those: 909 irreducible k-points) on 4 vCPUs (AMD EPYC), summing to 74 s.", "BoltzTraP2, band interpolation and search for valleys (24 atoms, 26 bands, 240 irreducible k-points): 6 s on 4 vCPUs (AMD EPYC).", "Together these used 8.8 vCPU-hours."]}}